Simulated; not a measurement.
{"formula": "NiPd14Sb", "space_group": "Amm2", "property": "Mössbauer parameters", "of": {"nucleus": "121Sb"}, "method": {"name": "r²SCAN", "program": "dft", "known_error": "In our tests its isomer shifts missed 16 measured ones by 0.5 mm/s on average, and its quadrupole couplings missed 83 measured ones of various elements, three of them Sb's, by 10% in the median."}, "notes": ["The parameters are for atoms at rest. Velocities are for the γ ray of 37.13 keV. The coupling is eQVzz, for the ground level's tabulated quadrupole moment Q of −543 mb (Stone, IAEA, INDC(NDS)-0833, 2021).", "The hyperfine field rests on the calculated magnetic order, leaves out its orbital and dipolar parts, and isn't given as a value. At Sb in Pd₂MnSb it was 15% too large (Phys. Rev. C 13, OSTI 7362589).", "The isomer shift is against InSb, from the density at the nucleus by a straight line that is fitted to the measured shifts of 16 sites. In our tests that line put InSb itself at +0.47 mm/s, and not at zero. How well it ranks similar crystals hasn't been tested.", "Spin–orbit coupling is left out, which can move the gradients at and beside Sb. In our tests it moved some heavy elements' by next to nothing, and Bi's in Bi₂Se₃ by over half.", "The gradients are those of the magnetic state, whose order, uneven filling of the orbitals or slight distortion can give a site a gradient or an asymmetry that the structure's symmetry forbids.", "The remaining notes are on the crystal's structure and ground state.", "r²SCAN can give a metal moments that are too large, or that the real one lacks, and can choose the wrong order."], "values": {"sites": {"Sb": {"isomer_shift_mm_per_s": 1.77, "quadrupole_coupling_mm_per_s": 2.14, "Vzz_1e21_V_per_m2": -4.88, "asymmetry": 0.26, "Vzz_axis": "along a", "contact_hyperfine_field_T": null}}}, "structure": {"cell": {"a": 9.04, "b": 5.617, "c": 9.483}, "sites": [["Ni", "2a", 0, 0, 0], ["Pd", "2b", 0.5, 0, 0.1357], ["Pd", "2b", 0.5, 0, 0.6372], ["Pd", "4c", 0.2506, 0, 0.8129], ["Pd", "4c", 0.2538, 0, 0.3108], ["Pd", "4d", 0, 0.2507, 0.247], ["Pd", "4e", 0.5, 0.2497, 0.8877], ["Pd", "8f", 0.2415, 0.2477, 0.0604], ["Sb", "2a", 0, 0, 0.4902]], "relaxed_in": "r²SCAN", "starting_structure": "a calculated one from the Alexandria database"}, "ground_state": {"method": "r²SCAN", "program": "dft", "energy_above_hull_meV_per_atom": 41, "magnetic_order": "ferromagnetic"}, "notes_on_the_results": {"notes": ["At Sb the calculation gives a contact hyperfine field of +6.7 T, counted as positive along the crystal's net spin moment.", "By Löwdin's projections, Sb's valence shell holds 1.53 s and 3.18 p electrons, of which the p orbital along the axis of Vzz holds 1.07 electrons, and the two across it 1.06 each on average. These counts move charge from anions to cations, so they compare only between sites with like neighbours, and to about 0.03 electron. In our tests an imbalance of under 0.2 electron followed the gradient poorly. In a few test crystals an s electron was worth about −19 mm/s of shift, and a p electron +1."]}, "run_times": {"this_property": ["r²SCAN single point with electric field gradients, 2 runs (16 atoms, spin-polarised): 4.6 min (360 k-points) and 11 min (864 k-points) on 16 vCPUs (Intel Xeon).", "r²SCAN single point (16 atoms, 960 k-points, spin-polarised): 7.5 min on 16 vCPUs (AMD EPYC).", "Together these used 6.1 vCPU-hours."]}}